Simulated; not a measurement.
{"material": "amorphous Al₄₆Ti₂₄Mg₁₅Si₁₅ oxide", "family": "silicate glasses and oxynitrides", "design": {"base": "Al", "second": "Mg", "second_percent": 15, "third": "Ti", "third_percent": 24, "fourth": "Si", "fourth_percent": 15, "nitrogen": 0}, "nominal_atomic_percent": {"Al": 17.56, "Mg": 5.73, "O": 61.83, "Si": 5.73, "Ti": 9.16}, "method": "One cell of this glass, which learned potentials quenched from the melt and DFT then relaxed. One cell's values scatter about the glass's. Springs kept the hot anions from pairing. So fast a quench leaves more disorder than a real glass has, and the composition may really crystallise or unmix. VASP then calculated the cells in r²SCAN+rVV10 at one k-point, without spin. A cell counts as relaxed if no force is over 0.15 eV/Å. A learned potential proposes how the ions follow a strain or a field, and directions in which it slides are pinned. That can leave one cell's modulus a fifth too high. The moduli are Voigt's averages, an upper bound. Neighbours are counted within 1.32 times the cation's usual distance to its three nearest anions, and their means are over the cations. The mean bond length averages each kind of bond's median. The formation energy is from the elements' crystals and molecules, whose runs had their own cutoff and k-meshes, with no correction. The electrons' responses are plain r²SCAN's. The spectrum is of independent electrons on a finer mesh, with the empty bands raised by HSE06's shift. Tauc's line is fitted where α is 30,000 to 200,000 per cm, and no gap is given where it ends well below the cells' lowest transitions. The index is at 633 nm, from ε∞ in a finite field, with that spectrum's dispersion.", "check_against_measurements": {"summary": "Against measurements on dense films and bulk glasses of oxides and oxynitrides, this method's mean error, and its root-mean-square error in a change, were: density 1% low and 5% (45 cases); Young's modulus 18% low and 21% (29 cases); index 1% high and 3% (34 cases); dielectric constant κ 3% low and 37% (76 cases); Tauc gap 13% low and 23% (31 cases, and 1 with no value). Over amorphous materials of all sorts, they were 1% high and 2% for 50 bond lengths, and 1% high and 13% for 53 coordination numbers. No formation energy or thermal conductivity was compared.", "properties": {"density": {"bar": "met", "least_change_taken_as_resolved": "12%"}, "Young's modulus": {"bar": "missed, with an error in a change of 21% (23% among films), against a bar of 11% and 64% for predicting no change", "least_change_taken_as_resolved": "26%"}, "refractive index": {"bar": "missed, with an error in a change of 4.1% among films, against a bar of 3.5% and 19% for predicting no change", "least_change_taken_as_resolved": "7%"}, "dielectric constant κ": {"bar": "missed, with an error in a change of 37% (45% among films), against a bar of 15% and 90% for predicting no change", "least_change_taken_as_resolved": "45%"}, "Tauc gap": {"bar": "missed, with an error in a change of 23%, against a bar of 9% and 39% for predicting no change", "least_change_taken_as_resolved": "26%"}, "mean bond length": {"bar": "missed, with an error in a change of 2.7% among films, against a bar of 2% and 22% for predicting no change", "least_change_taken_as_resolved": "4%"}, "mean coordination number": {"bar": "missed, with an error in a change of 13% (15% among films), against a bar of 10% and 69% for predicting no change", "least_change_taken_as_resolved": "17%"}}}, "atoms_in_the_cell": {"Al": 18, "Mg": 5, "O": 62, "Si": 6, "Ti": 9}, "density_g_per_cm3": 3.238, "youngs_modulus_gpa": 134.037, "mean_coordination": 4.737, "mean_bond_length_angstrom": 1.861, "formation_energy_ev_per_atom": -3.158, "static_dielectric_constant": 10.981, "refractive_index": 1.833, "tauc_gap_ev": 4.215, "bulk_modulus_gpa": 104.32, "shear_modulus_gpa": 52.12, "electronic_dielectric_constant": 3.257, "hse06_gap_between_levels_at_gamma_ev": 4.213, "failures": [], "structure_from_the_learned_potential": {"cubic_cell_side_angstrom": 10.415, "positions_angstrom": {"Al": [[3.379, 9.663, 5.384], [0.451, 8.625, 9.064], [1.384, 10.198, 2.887], [9.219, 4.055, 8.076], [4.557, 5.623, 1.838], [5.871, 0.06, 6.805], [0.508, 7.876, 4.388], [4.967, 2.11, 4.645], [6.606, 7.744, 2.965], [0.281, 2.234, 1.499], [6.443, 3.211, 7.785], [3.077, 0.237, 8.37], [9.227, 6.434, 2.485], [5.719, 7.327, 10.164], [8.077, 3.437, 3.058], [8.226, 8.92, 0.673], [5.975, 10.345, 9.719], [4.184, 4.628, 6.946]], "Mg": [[2.423, 3.826, 2.673], [7.284, 6.326, 7.92], [1.551, 5.608, 7.653], [9.029, 5.46, 5.602], [8.983, 9.97, 3.408]], "O": [[1.056, 3.646, 4.224], [1.001, 2.063, 6.12], [5.711, 7.393, 8.24], [9.45, 4.734, 9.753], [8.445, 4.9, 2.031], [10.339, 9.955, 7.797], [3.259, 2.547, 4.429], [9.723, 1.905, 0.102], [1.475, 1.043, 1.745], [5.276, 3.447, 5.982], [9.559, 8.696, 10.109], [9.75, 8.87, 5.503], [1.883, 6.927, 3.677], [4.936, 1.226, 2.876], [0.175, 8.904, 2.949], [3.989, 7.644, 10.037], [2.878, 1.776, 9.113], [9.328, 2.314, 7.966], [0.926, 3.853, 1.267], [3.378, 6.283, 7.493], [9.739, 6.536, 4.138], [2.115, 8.343, 1.403], [7.392, 9.548, 6.757], [7.387, 2.757, 1.536], [6.226, 3.191, 3.651], [0.521, 0.603, 4.226], [3.083, 9.945, 3.541], [2.553, 0.158, 6.735], [4.792, 3.836, 8.461], [4.252, 5.01, 3.477], [7.67, 0.369, 9.254], [7.621, 4.488, 7.35], [9.491, 2.247, 2.883], [7.295, 3.196, 9.493], [4.866, 0.513, 5.448], [7.045, 6.081, 9.901], [2.811, 5.767, 1.478], [3.657, 3.074, 1.139], [8.108, 7.048, 6.386], [6.748, 6.143, 3.866], [2.586, 4.131, 6.471], [2.02, 4.453, 9.31], [4.464, 8.516, 6.189], [10.26, 4.957, 7.03], [2.183, 9.443, 9.405], [4.863, 10.313, 8.348], [6.768, 1.568, 7.21], [5.558, 6.984, 1.582], [8.664, 3.695, 4.729], [5.445, 9.055, 3.035], [1.696, 8.858, 5.393], [0.331, 6.44, 1.494], [5.302, 5.904, 6.175], [7.584, 8.737, 4.248], [0.903, 6.87, 9.121], [6.557, 8.855, 10.406], [5.653, 4.448, 1.041], [4.004, 9.962, 0.951], [5.736, 1.379, 0.274], [9.114, 0.981, 5.739], [8.117, 7.693, 1.945], [8.206, 0.051, 1.571]], "Si": [[3.103, 8.788, 0.219], [1.806, 6.899, 2.108], [8.161, 8.5, 5.736], [4.408, 10.113, 2.56], [4.643, 7.185, 7.053], [2.06, 3.071, 5.387]], "Ti": [[5.443, 2.546, 1.6], [0.657, 5.245, 10.383], [3.379, 3.312, 9.705], [8.078, 1.463, 0.309], [8.654, 0.784, 7.564], [10.002, 2.369, 4.735], [5.7, 4.907, 4.529], [0.676, 10.351, 6.059], [7.469, 4.539, 0.324]]}}, "structure_relaxed_by_dft": {"cubic_cell_side_angstrom": 10.408, "positions_angstrom": {"Al": [[3.382, 9.661, 5.378], [0.467, 8.638, 9.067], [1.375, 10.176, 2.878], [9.224, 4.041, 8.063], [4.554, 5.606, 1.799], [5.857, 0.042, 6.804], [0.514, 7.853, 4.398], [4.963, 2.106, 4.64], [6.594, 7.732, 2.957], [0.293, 2.235, 1.497], [6.438, 3.206, 7.786], [3.072, 0.256, 8.364], [9.221, 6.432, 2.479], [5.732, 7.327, 10.16], [8.07, 3.441, 3.049], [8.227, 8.928, 0.679], [5.96, 10.353, 9.727], [4.178, 4.621, 6.945]], "Mg": [[2.425, 3.867, 2.696], [7.316, 6.324, 7.941], [1.551, 5.614, 7.647], [9.019, 5.443, 5.595], [8.985, 9.961, 3.411]], "O": [[1.043, 3.634, 4.235], [0.986, 2.044, 6.125], [5.726, 7.372, 8.236], [9.46, 4.71, 9.739], [8.432, 4.903, 2.027], [10.34, 9.95, 7.797], [3.25, 2.534, 4.433], [9.722, 1.938, 0.098], [1.456, 1.01, 1.717], [5.274, 3.444, 5.969], [9.576, 8.736, 10.121], [9.747, 8.85, 5.508], [1.894, 6.906, 3.676], [4.949, 1.214, 2.876], [0.179, 8.875, 2.955], [3.996, 7.635, 10.025], [2.888, 1.796, 9.112], [9.323, 2.305, 7.954], [0.942, 3.855, 1.281], [3.377, 6.281, 7.504], [9.732, 6.52, 4.134], [2.121, 8.351, 1.403], [7.387, 9.539, 6.754], [7.377, 2.764, 1.531], [6.216, 3.186, 3.636], [0.498, 0.595, 4.214], [3.066, 9.952, 3.543], [2.556, 0.171, 6.723], [4.796, 3.838, 8.46], [4.241, 4.972, 3.432], [7.659, 0.376, 9.256], [7.618, 4.484, 7.352], [9.485, 2.264, 2.869], [7.293, 3.182, 9.486], [4.865, 0.515, 5.444], [7.077, 6.097, 9.908], [2.81, 5.782, 1.452], [3.639, 3.089, 1.169], [8.09, 7.028, 6.375], [6.726, 6.132, 3.854], [2.58, 4.12, 6.478], [2.029, 4.46, 9.303], [4.474, 8.528, 6.203], [10.259, 4.953, 7.021], [2.192, 9.442, 9.392], [4.855, 10.306, 8.349], [6.75, 1.56, 7.208], [5.564, 6.967, 1.572], [8.646, 3.681, 4.724], [5.4, 9.009, 3.061], [1.701, 8.848, 5.396], [0.329, 6.437, 1.492], [5.264, 5.903, 6.14], [7.579, 8.728, 4.237], [0.889, 6.868, 9.124], [6.558, 8.863, 10.407], [5.64, 4.438, 0.979], [4.02, 9.955, 0.95], [5.7, 1.408, 0.261], [9.09, 0.967, 5.726], [8.111, 7.692, 1.941], [8.197, 0.064, 1.579]], "Si": [[3.114, 8.786, 0.214], [1.805, 6.906, 2.102], [8.151, 8.486, 5.73], [4.399, 10.099, 2.568], [4.644, 7.181, 7.055], [2.051, 3.056, 5.397]], "Ti": [[5.431, 2.555, 1.603], [0.671, 5.242, 10.377], [3.392, 3.329, 9.726], [8.084, 1.476, 0.305], [8.625, 0.781, 7.554], [9.985, 2.351, 4.729], [5.674, 4.901, 4.517], [0.675, 10.337, 6.064], [7.487, 4.533, 0.308]]}}, "run_times": ["melt and quench on the learned potential PET-MAD-S 1.6 (with VASP's single points, to correct its pressure), 6 runs (97 to 102 atoms): 2,627 to 8,475 s each on 4 vCPUs (AMD EPYC, Intel Xeon).", "r²SCAN+rVV10 relaxation in VASP, 6 runs (97 to 102 atoms): 273 to 610 s each on 16 vCPUs (AMD EPYC, Intel Xeon).", "r²SCAN response to a field in VASP, 4 runs (100 to 102 atoms): 796 to 1,456 s each on 16 vCPUs (AMD EPYC, Intel Xeon).", "r²SCAN+rVV10 force constants in VASP, 4 runs (100 to 102 atoms): 425 to 799 s each on 16 vCPUs (AMD EPYC, Intel Xeon).", "r²SCAN+rVV10 elastic constants in VASP, 6 runs (97 to 102 atoms): 762 to 1,099 s each on 16 vCPUs (AMD EPYC, Intel Xeon).", "HSE06 levels in VASP, 4 runs (100 to 102 atoms): 114 to 202 s each on 16 vCPUs (AMD EPYC, Intel Xeon).", "r²SCAN optical spectrum in VASP, 4 runs (100 to 102 atoms): 466 to 557 s each on 16 vCPUs (AMD EPYC, Intel Xeon)."]}